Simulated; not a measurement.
{"formula": "La4Cu5As8", "space_group": "Amm2", "property": "Bader charges", "method": {"name": "r²SCAN, with Bader's analysis of the density", "program": "our DFT code", "known_error": "In our tests on over 100 crystals, our DFT code's and VASP's mean charges of an element differed by 0.01 e in the median, and by about 0.3 e at most, in perchlorates, where our DFT code's match a calculation with all the electrons."}, "notes": ["Sites are numbered by element in the order of the structure's list, and are given only where an element's atoms differ by 0.05 e or more.", "A Bader charge is not an oxidation state: in a salt it's usually smaller, and in an alloy it also counts how the atoms share the space.", "Our own script averages the atoms' charges, and gives any maximum of the density on a bond between two like atoms of a non-metal or metalloid to those atoms.", "Electrons between the atoms, as in an electride, count as an atom's unless the density has a maximum there."], "values": {"mean_charges_e": {"La": 1.6, "Cu": 0.1, "As": -0.86}, "charges_of_unlike_sites_e": {"Cu1": 0.04, "Cu2": 0.11, "As1": -1.11, "As2": -1.04, "As3": -1.09, "As4": -1.11, "As5": -0.64}, "mean_basin_volumes_Å3": {"La": 21.2, "Cu": 13.4, "As": 23.8}}, "structure": {"cell": {"a": 5.807, "b": 5.805, "c": 20.287}, "sites": [["La", "2a", 0, 0, 0], ["La", "2a", 0, 0, 0.242], ["La", "2b", 0.5, 0, 0.5001], ["La", "2b", 0.5, 0, 0.7422], ["Cu", "2a", 0, 0, 0.6794], ["Cu", "8f", 0.2541, 0.2448, 0.3705], ["As", "2a", 0, 0, 0.442], ["As", "2a", 0, 0, 0.8012], ["As", "2b", 0.5, 0, 0.2979], ["As", "2b", 0.5, 0, 0.9412], ["As", "8f", 0.2699, 0.2302, 0.1201]], "relaxed_in": "r²SCAN", "starting_structure": "a calculated one from the Materials Project"}, "ground_state": {"method": "r²SCAN", "program": "our DFT code", "energy_above_hull_meV_per_atom": 10, "magnetic_order": "none"}, "run_times": {"this_property": ["Our DFT code, r²SCAN single point with Bader charges (17 atoms, 280 k-points): 62 s on 16 vCPUs (Intel Xeon)."]}}